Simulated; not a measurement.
{"formula": "SrCoRuAs2", "space_group": "I-4m2", "property": "Mössbauer parameters", "of": {"nucleus": "99Ru"}, "method": {"name": "r²SCAN", "program": "dft", "known_error": "In our tests its isomer shifts missed 11 measured ones by 0.06 mm/s on average, of a range of 1.9."}, "notes": ["The parameters are for atoms at rest. Velocities are for the γ ray of 89.4 keV. The coupling is eQVzz, for the excited level's tabulated quadrupole moment Q of +231 mb (Stone, IAEA, INDC(NDS)-0833, 2021).", "The isomer shift is against Ru metal, from the density at the nucleus by a straight line that is fitted to the measured shifts of 11 sites. Four of those are complex ions, which we calculated in salts of our own choice. We haven't compared this nucleus's calculated couplings with measured ones.", "The remaining notes are on the crystal's structure and ground state.", "r²SCAN puts the magnetic metals Cr, Fe and Co too low in energy beside many of their compounds, so one that has been made can seem unstable, most of all where that element is among its competing phases."], "structure": {"cell": {"a": 3.969, "c": 12.112}, "sites": [["Sr", "2a", 0, 0, 0], ["Co", "2c", 0, 0.5, 0.25], ["Ru", "2d", 0, 0.5, 0.75], ["As", "4e", 0, 0, 0.3568]], "relaxed_in": "r²SCAN", "starting_structure": "a calculated one, made by putting other elements into a structure from the Materials Project or the Crystallography Open Database and relaxing it with the learned potential PET-OMat"}, "values": {"sites": {"Ru": {"isomer_shift_mm_per_s": -0.43, "quadrupole_coupling_mm_per_s": 0.12, "Vzz_1e21_V_per_m2": 1.52, "asymmetry": 0, "Vzz_axis": "along c"}}}, "ground_state": {"method": "r²SCAN", "program": "dft", "energy_above_hull_meV_per_atom": 21, "magnetic_order": "none"}, "notes_on_the_results": {"notes": ["By Löwdin's projections, Ru's d orbitals hold 7.50 electrons, and dxy + dx²−y² − (dxz + dyz)/2 − dz² is −0.19, with z along the axis of Vzz. These counts move charge from anions to cations, so they compare only between sites with like neighbours, and to about 0.03 electron. A positive imbalance makes Vzz more positive, but uneven p orbitals, which aren't counted, often outweigh it."]}, "run_times": {"this_property": ["r²SCAN single point with electric field gradients, 2 runs (5 atoms): 35 s (1,944 k-points) and 68 s (3,969 k-points) on 4 vCPUs (AMD EPYC).", "r²SCAN single point (5 atoms, 972 k-points): 29 s on 4 vCPUs (AMD EPYC).", "Together these used 8.8 vCPU-minutes."]}}